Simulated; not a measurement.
{"formula": "C32H28CaO14PbS4", "space_group": "C2/m", "property": "surface energy and band edges", "of": {"face": "(2 0 -1)", "terminations": ["2 H, with O at 0.92 Å, 2 C at 1.08 Å, half a plane of H at 1.33 Å, half a plane of H at 1.59 Å and S at 1.71 Å beneath it as cut", "half a plane of H, with 2 H at 0.11 Å, half a plane of H at 0.30 Å, 2 H at 0.44 Å, C4O4 at 0.93 Å, 4 C at 1.24 Å, 2 O at 1.38 Å and 4 C at 2.00 Å beneath it as cut"]}, "method": {"name": "r²SCAN+rVV10 on a slab", "program": "dft"}, "notes": ["The cut isn't flat, but goes round some atoms.", "The cut breaks 1.3 Ca–O (2.30 Å) bonds per nm², besides 0.7 Pb–S (3.22 Å) contacts, for the two new faces together.", "The slab's two sides differ, so its energy and stress are their means, and any pair of numbers is in the order of the terminations.", "The slab is bare and stoichiometric. A learned potential (PET-OMat) chose its cut.", "The values leave out spin–orbit coupling.", "The remaining notes are on the crystal's structure and ground state.", "The gap in r²SCAN+rVV10 is typically 20 to 30% too narrow, by our tests."], "caution": "Some of these results are doubtful; see the notes after them.", "values": {"mean_surface_energy_J_per_m2": null, "ionisation_energy_eV": null, "electron_affinity_eV": null}, "structure": {"cell": {"a": 11.101, "b": 23.36, "c": 8.164, "beta": 128.5}, "sites": [["Ca", "2a", 0, 0, 0], ["Pb", "2c", 0, 0, 0.5], ["H", "8j", 0.042, 0.4426, 0.184], ["H", "8j", -0.0078, 0.2604, 0.8326], ["H", "8j", -0.0279, 0.4472, 0.3321], ["H", "8j", 0.1178, 0.1252, 0.1384], ["H", "8j", 0.1356, 0.4026, 0.4187], ["H", "8j", 0.1379, 0.3393, 0.0989], ["H", "8j", 0.245, 0.2966, 0.6063], ["C", "8j", 0.073, 0.442, 0.3395], ["C", "8j", 0.0783, 0.2857, 0.8423], ["C", "8j", 0.1119, 0.2745, 0.7074], ["C", "8j", 0.1547, 0.0896, 0.8521], ["C", "8j", 0.1581, 0.3293, 0.9881], ["C", "8j", 0.2009, 0.1504, 0.1412], ["C", "8j", 0.2216, 0.3057, 0.7142], ["C", "8j", 0.2329, 0.1383, 1.0043], ["O", "4i", 0.2621, 0, 0.3033], ["O", "8j", 0.0424, 0.0652, 0.829], ["O", "8j", 0.0977, 0.1939, 0.4704], ["O", "8j", 0.2048, 0.0751, 0.757], ["S", "4h", 0, 0.2249, 0.5], ["S", "4i", 0.2969, 0, 0.5154]], "relaxed_in": "r²SCAN+rVV10", "starting_structure": "a measured one from the Crystallography Open Database", "slab": {"atoms": 240, "thickness_A": 16.6, "surface_cell": {"a": 12.81, "b": 13.32, "gamma": 118.7}}}, "ground_state": {"method": "r²SCAN+rVV10", "program": "dft", "energy_above_hull_meV_per_atom": 217, "magnetic_order": "none"}, "notes_on_the_results": {"notes": ["As cut, the slab seems to have an electric field inside, from a polar cut or from charge that passes between its sides, and it wasn't relaxed. Another termination of this face needn't have one. Such a field tilts a slab's levels, and makes its energy depend on its thickness. So its figures are unreliable, and none is given as a value."], "on_the_method": {"known_error": "None applies, since it gives no value."}}, "run_times": {"this_property": ["The learned potential PET-OMat, first guess at the structure, which DFT may not use (80 atoms): 17 s on 4 vCPUs (Intel Xeon).", "The learned potential PET-OMat, screening and relaxations of candidate slabs, 4 runs: from 9 s (at most 128 atoms) to 21 min (at most 200 atoms, 7 faces) on 16 vCPUs (AMD EPYC), summing to 38 min.", "r²SCAN+rVV10 relaxation in a fixed cell, 4 runs (4 k-points, cell with vacuum): from 25 s (80 atoms, 8 steps) to 46 s (160 atoms, 7 steps) on 16 vCPUs (AMD EPYC), summing to 2.4 min.", "r²SCAN+rVV10 single point, 13 runs: from 9 s (80 atoms, 20 k-points) to 5.1 min (240 atoms, 25 k-points, cell with vacuum) on 16 vCPUs, summing to 18 min.", "r²SCAN+rVV10 single point with band energies, 4 runs: from 6 s (80 atoms, 9 k-points, bands at 1 k-point) to 73 s (160 atoms, 9 k-points, bands at 20 k-points, cell with vacuum) on 16 vCPUs (AMD EPYC), summing to 2.5 min.", "HSE06 single point with band energies (80 atoms, 12 k-points, bands at 3 k-points): 32 s on 32 vCPUs (AMD EPYC).", "HSE06 single point, 2 runs (80 atoms, 4 k-points, cell with vacuum): 46 to 52 s each on 16 vCPUs (AMD EPYC).", "Together these used 17 vCPU-hours.", "These runs were for 4 cuts of its faces together."]}}